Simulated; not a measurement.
{"formula": "La8FePd2", "space_group": "C2/m", "property": "Bader charges", "method": {"name": "r²SCAN, with Bader's analysis of the density", "program": "our DFT code", "known_error": "In our tests on over 100 crystals, our DFT code's and VASP's mean charges of an element differed by 0.01 e in the median, and by about 0.3 e at most, in perchlorates, where our DFT code's match a calculation with all the electrons."}, "notes": ["Sites are numbered by element in the order of the structure's list, and are given only where an element's atoms differ by 0.05 e or more.", "A Bader charge is not an oxidation state: in a salt it's usually smaller, and in an alloy it also counts how the atoms share the space.", "Our own script averages the atoms' charges, and gives any maximum of the density on a bond between two like atoms of a non-metal or metalloid to those atoms.", "Electrons between the atoms, as in an electride, count as an atom's unless the density has a maximum there.", "The remaining notes are on the crystal's structure and ground state.", "r²SCAN puts the magnetic metals Cr, Fe and Co too low in energy beside many of their compounds, so one that has been made can seem unstable, most of all where that element is among its competing phases.", "r²SCAN can give a metal moments that are too large, or that the real one lacks, and can choose the wrong order."], "structure": {"cell": {"a": 13.152, "b": 7.307, "c": 7.52, "beta": 93.69}, "sites": [["La", "4i", 0.2117, 0, 0.9064], ["La", "4i", 0.3004, 0, 0.4104], ["La", "8j", 0.035, 0.252, 0.2406], ["Fe", "2a", 0, 0, 0], ["Pd", "4i", 0.1099, 0, 0.5555]], "relaxed_in": "r²SCAN", "starting_structure": "a calculated one from the Alexandria database"}, "values": {"mean_charges_e": {"La": 0.59, "Fe": -1.52, "Pd": -1.62}, "charges_of_unlike_sites_e": {"La1": 0.62, "La2": 0.63, "La3": 0.56}, "mean_basin_volumes_Å3": {"La": 34.5, "Fe": 23.7, "Pd": 30.5}}, "ground_state": {"method": "r²SCAN", "program": "our DFT code", "energy_above_hull_meV_per_atom": 137, "magnetic_order": "antiferromagnetic"}, "run_times": {"this_property": ["Our DFT code, r²SCAN single point with Bader charges (22 atoms, 128 k-points, spin-polarised): 2.2 min on 16 vCPUs (Intel Xeon)."]}}